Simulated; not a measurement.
{"formula": "AgPdRhF6", "space_group": "P4_2nm", "property": "phonon spectrum", "method": {"name": "harmonic phonons by finite displacements in r²SCAN", "program": "Our DFT code for the forces and phonopy 4.13 for the interpolation, with our own scripts for the force constants and sums", "known_error": "In our tests of r²SCAN, 11 of 136 crystals with a measured structure had an imaginary mode, and in 7 crystals whose lowest mode was at 20i to 73i cm⁻¹, VASP's lay within 9 cm⁻¹ of it."}, "notes": ["The force constants are from frozen waves at 8 distinct wavevectors, on a superlattice that is at least 10 Å across.", "Its magnetic state has less symmetry than its space group, as has any distortion that comes with it, which can split modes, and where it makes two kinds of one named point, the softer is listed.", "The LO–TO splitting is from Born charges and ε∞ found by perturbation theory in our DFT code with PBEsol+U, on the crystal as relaxed in PBEsol+U, with a U of 3.5 eV on Pd, so the longitudinal modes and the highest frequency are less sure than the rest.", "The zone's boundary is listed only where a wave doubles the cell.", "The dispersion's lines are in the reciprocal axes of the conventional cell, and run from Γ up to the wave that doubles the primitive cell. A point with * is interpolated, which is least sure for the lowest branches, and can make a real mode imaginary. At ζ = 0 the longitudinal modes have their shift for that direction. The moments make some equivalent directions unlike. Each line is only one of those, and its indices don't say which.", "A negative frequency is an imaginary one.", "The remaining notes are on the crystal's structure and ground state.", "r²SCAN can choose the wrong magnetic order, or give one to a crystal that really has none."], "caution": "Some of these results are doubtful; see the notes after them.", "values": {"has_imaginary_modes": true, "most_imaginary_frequency_cm-1": -40, "most_imaginary_at": "Γ", "highest_frequency_cm-1": 507, "optical_frequencies_at_gamma_cm-1": [-40, 40, 40, 54, 61, 62, 102, 102, 105, 124, 124, 143, 143, 144, 150, 159, 167, 167, 170, 177, 185, 188, 188, 210, 210, 238, 238, 253, 254, 272, 272, 303, 303, 314, 318, 324, 341, 368, 373, 453, 453, 461, 463, 463, 466, 471, 478, 478, 487, 492, 504], "frequencies_at_zone_boundary_cm-1": {"M": [12, 12, 43, 43, 70, 70, 75, 75, 93, 93, 110, 110, 114, 114, 142, 142, 145, 145, 151, 151, 156, 156, 171, 171, 175, 175, 226, 226, 245, 245, 259, 259, 273, 273, 304, 304, 317, 317, 326, 326, 373, 373, 454, 454, 466, 466, 468, 468, 481, 481, 482, 482, 489, 489], "Z": [13, 13, 23, 23, 30, 30, 71, 71, 84, 84, 100, 100, 122, 122, 126, 126, 144, 144, 167, 167, 174, 174, 186, 186, 198, 198, 210, 210, 238, 238, 254, 254, 271, 271, 304, 304, 314, 314, 333, 333, 379, 379, 453, 453, 463, 463, 465, 465, 478, 478, 488, 488, 505, 505], "A": [33, 33, 46, 47, 72, 72, 73, 80, 87, 94, 110, 110, 114, 125, 137, 137, 138, 139, 139, 146, 154, 155, 173, 176, 179, 186, 226, 226, 246, 246, 257, 258, 272, 272, 305, 305, 315, 315, 321, 329, 373, 377, 454, 454, 464, 466, 466, 473, 478, 481, 481, 484, 488, 491], "R": [39, 39, 58, 58, 72, 72, 73, 73, 96, 96, 110, 110, 116, 116, 127, 127, 131, 131, 142, 142, 170, 170, 183, 183, 195, 195, 207, 207, 247, 247, 250, 250, 288, 288, 291, 291, 315, 315, 327, 327, 378, 378, 454, 454, 460, 460, 464, 464, 474, 474, 490, 490, 504, 504], "X": [44, 44, 57, 57, 66, 66, 70, 70, 100, 100, 110, 110, 114, 114, 119, 119, 128, 129, 158, 159, 175, 175, 180, 180, 189, 189, 206, 206, 246, 246, 251, 251, 287, 287, 292, 292, 314, 314, 329, 329, 377, 377, 453, 454, 460, 460, 464, 464, 473, 473, 495, 495, 499, 499]}, "dispersion_cm-1": {"(ζ, 0, 0)": {"ζ = 0": [-40, 0, 0, 0, 40, 40, 54, 61, 62, 102, 103, 105, 124, 128, 143, 143, 145, 150, 159, 167, 170, 174, 177, 185, 188, 188, 210, 210, 238, 239, 253, 255, 272, 272, 303, 303, 315, 318, 324, 341, 368, 373, 453, 458, 461, 463, 466, 471, 471, 479, 487, 489, 492, 504], "ζ = 1/4*": [-17, 23, 47, 53, 56, 59, 63, 71, 73, 86, 100, 102, 119, 126, 128, 137, 142, 146, 161, 166, 167, 175, 178, 183, 184, 189, 209, 211, 242, 242, 252, 259, 269, 276, 299, 302, 316, 318, 322, 337, 370, 376, 453, 456, 460, 462, 465, 469, 473, 476, 491, 493, 496, 500], "ζ = 1/2": [44, 44, 57, 57, 66, 66, 70, 70, 100, 100, 110, 110, 114, 114, 119, 119, 128, 129, 158, 159, 175, 175, 180, 180, 189, 189, 206, 206, 246, 246, 251, 251, 287, 287, 292, 292, 314, 314, 329, 329, 377, 377, 453, 454, 460, 460, 464, 464, 473, 473, 495, 495, 499, 499]}, "(ζ, ζ, 0)": {"ζ = 0": [-40, 0, 0, 0, 40, 41, 54, 61, 62, 102, 104, 105, 124, 127, 143, 143, 146, 150, 159, 167, 170, 173, 177, 185, 188, 188, 210, 211, 238, 239, 253, 255, 272, 272, 303, 303, 315, 318, 324, 341, 368, 373, 453, 457, 461, 463, 466, 471, 472, 478, 487, 489, 492, 504], "ζ = 1/4*": [-16, 31, 36, 54, 65, 66, 69, 78, 82, 100, 104, 107, 113, 114, 124, 136, 144, 144, 157, 163, 165, 167, 175, 179, 182, 185, 210, 221, 243, 244, 253, 256, 272, 282, 292, 303, 314, 321, 323, 334, 369, 379, 453, 455, 461, 463, 466, 467, 473, 479, 487, 488, 496, 499], "ζ = 1/2": [12, 12, 43, 43, 70, 70, 75, 75, 93, 93, 110, 110, 114, 114, 142, 142, 145, 145, 151, 151, 156, 156, 171, 171, 175, 175, 226, 226, 245, 245, 259, 259, 273, 273, 304, 304, 317, 317, 326, 326, 373, 373, 454, 454, 466, 466, 468, 468, 481, 481, 482, 482, 489, 489]}, "(0, 0, ζ)": {"ζ = 0": [-40, 0, 0, 0, 40, 40, 54, 61, 62, 102, 102, 105, 124, 124, 143, 144, 146, 150, 159, 167, 167, 170, 177, 185, 188, 207, 210, 210, 238, 238, 253, 253, 272, 272, 303, 303, 315, 321, 324, 341, 368, 381, 453, 453, 463, 463, 466, 466, 478, 479, 482, 487, 497, 504], "ζ = 1/4*": [-31, 10, 10, 34, 34, 44, 47, 67, 67, 101, 101, 110, 122, 123, 124, 140, 143, 144, 167, 167, 171, 176, 182, 185, 187, 205, 210, 210, 238, 238, 253, 254, 271, 271, 304, 304, 313, 320, 326, 339, 373, 381, 453, 453, 463, 463, 465, 466, 478, 479, 486, 487, 499, 506], "ζ = 1/2": [13, 13, 23, 23, 30, 30, 71, 71, 84, 84, 100, 100, 122, 122, 126, 126, 144, 144, 167, 167, 174, 174, 186, 186, 198, 198, 210, 210, 238, 238, 254, 254, 271, 271, 304, 304, 314, 314, 333, 333, 379, 379, 453, 453, 463, 463, 465, 465, 478, 478, 488, 488, 505, 505]}}, "density_of_states": {"bin_width_cm-1": 40, "percent_of_modes": [3, 12, 10, 12, 11, 4, 10, 8, 4, 4, 0, 15, 7], "percent_imaginary": 0.4}, "mean_frequency_cm-1": null, "zero_point_energy_meV_per_atom": null, "vibrational_entropy_J_per_K_mol_atoms": null, "isochoric_heat_capacity_J_per_K_mol_atoms": null}, "structure": {"cell": {"a": 5.005, "c": 10.162}, "sites": [["Ag", "2a", 0, 0, 0], ["Pd", "2a", 0, 0, 0.3292], ["Rh", "2a", 0, 0, 0.6656], ["F", "4c", 0.1763, 0.1763, 0.5123], ["F", "4c", 0.1914, 0.1914, 0.8109], ["F", "4c", 0.2184, 0.2184, 0.1719]], "relaxed_in": "r²SCAN", "starting_structure": "a calculated one from the Alexandria database"}, "ground_state": {"method": "r²SCAN", "program": "our DFT code", "energy_above_hull_meV_per_atom": 41, "magnetic_order": "antiferromagnetic"}, "notes_on_the_results": {"notes": ["There are imaginary modes at 1 of the 8 wavevectors that were calculated. The lowest calculated mode is 40i cm⁻¹ at Γ. It has 100% of its kinetic energy on F, and moves the atoms mostly perpendicular to c. F moves furthest. So the crystal would distort at 0 K, unless zero-point motion prevents it. Heat can make such a structure stable, which harmonic phonons can't show.", "The optical frequencies at Γ are without the shift of the longitudinal modes, which takes none above the highest.", "The sums over the modes don't count as values, since they need every mode to be real. With every imaginary mode, which is 0.4% of all, taken as a real one of the same size, the sums over the zone give a mean frequency of 246 cm⁻¹, a zero-point energy of 45.7 meV per atom, and at 298 K an entropy of 28.6 and a heat capacity of 21.6 J/(K·mol of atoms). The lowest gap in the spectrum runs from 227 to 238 cm⁻¹.", "The forces are those of its calculated antiferromagnetic order at 0 K.", "The remaining notes are on the crystal's structure and ground state.", "Without a U, the gap in r²SCAN of a compound with moments on an open d shell can be several times too narrow."]}, "run_times": {"this_property": ["Our DFT code, r²SCAN single point, 245 runs (spin-polarised): from 40 s (36 atoms, 96 k-points) to 6.5 min (72 atoms, 48 k-points) on 16 vCPUs, summing to 11 h.", "Our DFT code, PBEsol+U single point, 4 runs (36 atoms, spin-polarised): from 9 s (24 k-points) to 81 s (96 k-points) on 16 vCPUs, summing to 3.2 min.", "Our DFT code, PBEsol+U search for the lowest filling of the orbitals (36 atoms, 4 k-points, spin-polarised, light settings): 2.8 min on 4 vCPUs (Intel Xeon).", "Our DFT code, PBEsol+U relaxation (36 atoms, 32 k-points, spin-polarised, 8 steps): 1.8 min on 16 vCPUs (Intel Xeon).", "Our DFT code, PBEsol+U single point with band energies, 3 runs (36 atoms, 84 k-points, spin-polarised): from 71 s (bands at 20 k-points) to 2.1 min (bands at 95 k-points) on 16 vCPUs (Intel Xeon), summing to 5.2 min.", "Our DFT code, PBEsol+U DFPT permittivity and Born charges with their ground state (36 atoms, 84 k-points, further k-points of its own for the field's response, spin-polarised): 6.9 min on 16 vCPUs (AMD EPYC).", "phonopy, phonon spectrum and thermal properties from given force constants (18 atoms): 6 s on 4 vCPUs (AMD EPYC).", "phonopy, phonon density of states from given force constants (18 atoms): 3 s on 4 vCPUs (AMD EPYC).", "phonopy, phonon dispersion from given force constants (18 atoms): 2 s on 4 vCPUs (AMD EPYC).", "Together these used 188 vCPU-hours."]}}